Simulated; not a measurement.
{"material": "amorphous Si₉₁O₉ at 2.335 g/cm³", "nominal_atomic_percent": {"O": 9.0, "Si": 91.0}, "how_its_cells_were_made": "Learned potentials (NEPs) cooled 6 melts of about 100 atoms (starting temperature 2100 to 2700 K) at 3.7 to 19 K/ps, at the stated density. Of several coolings of each, the amorphous one of lowest energy was annealed by the learned potential PET-MAD. The amorphous ones were 3 from NEP89 and 3 from the NEP fitted to PBEsol. VASP, in r²SCAN+rVV10 without spin, then relaxed each glass's atoms at 0 K. Springs hindered gas molecules from forming while it was hot. The density is an input. So fast a quench leaves far more dangling bonds than a real film has, and the composition may really crystallise or unmix.", "cells": 6, "density": {"method": "It's an input.", "g_per_cm3": 2.33}, "pressure": {"method": "The static pressure at that density, in r²SCAN+rVV10 by our DFT code.", "known_error": "It was within 1.5 GPa of VASP's in 19 films. It depends on the quench, and isn't a prediction of a deposited film's stress.", "gpa": 0.3}, "thermal_conductivity": {"method": "Calculated by the harmonic theory of Allen and Feldman, in r²SCAN+rVV10 without spin, by our plane-wave PAW DFT code. That relaxed each cell's atoms again at its volume, to 0.003 eV/Å, and found its force constants by perturbation theory, at 500 eV and the k-point (¼, ¼, ¼). They were interpolated to 4×4×4 wavevectors. The long-ranged forces of the Born charges are left out in every cell, where the filled and empty levels at that k-point, which may be a defect's, lie within 0.5 eV, and the levels there are smeared by 0.05 eV. A mode's diffusivity sums its couplings to the others by the heat flux, and we gave that sum's delta function a Gaussian's standard deviation of 1.1 meV, which is four spacings of the lower half of the modes. The modes have Bose–Einstein statistics, and the structure is frozen at every temperature. Anharmonicity, the long free paths of sound waves, any electrons' heat and a film's interfaces are left out.", "known_error": "It failed its check, and can read far too low. For 17 films of silicon nitride, silicon and carbon at room temperature, it gave a median 0.7 of the measured value, and 0.4 to 1.0 for eight in ten. It told them apart no better than one constant does. Hydrogenated silicon came out at a third of the measured value, and a bulk diamond-like carbon at under a tenth. Three carbon films read 0.8 to 1.5 at room temperature, and 0.4 to 0.9 at 100 K.", "numerical_tests": "In tests on ten networks' cells, more k-points moved the value at 300 K by 1% or less, and the Born charges' forces by up to 3%. Twice the atoms raised silicon's by 11%. VASP's force constants, with our own sum, agreed within about 1% in one cell.", "cautions": ["Some of these results are doubtful; see the notes after them."], "at_300_k_w_per_m_k": 0.752, "its_standard_error_over_the_cells": 0.007, "by_cell_at_300_k_w_per_m_k": {"1": 0.767, "2": 0.749, "3": 0.73, "4": 0.779, "5": 0.739, "6": 0.751}, "thermal_diffusivity_at_300_k_mm2_per_s": 0.442, "by_temperature_w_per_m_k": {"100 K": 0.453, "150 K": 0.596, "200 K": 0.676, "250 K": 0.723, "300 K": 0.752, "400 K": 0.785, "500 K": 0.801, "600 K": 0.81}, "notes_on_the_results": {"cautions": ["In cell 6, halving or doubling the Gaussian changes the value at 300 K by 11%.", "In every cell, halving or doubling the Gaussian changes the value at 100 K by 12 to 17%."]}}, "minimum_thermal_conductivity": {"method": "Cahill and Pohl's formula, for comparison, with the speeds of sound from Voigt's averages of VASP's r²SCAN+rVV10 elastic constants. For those a learned potential proposed how the ions follow a strain.", "known_error": "For 17 films, the value at 300 K was a median 0.75 of the measured one, and 0.55 to 1.5 for eight in ten. It told them apart no better than one constant does.", "longitudinal_and_transverse_speeds_km_per_s": [7.53, 4.38], "at_300_k_w_per_m_k": 1.0, "at_high_temperature_w_per_m_k": 1.3}, "thermodynamics": {"method": "Our harmonic sums over the same r²SCAN+rVV10 modes of our DFT code, at constant volume.", "known_error": "They weren't checked against measurements. They leave out anharmonicity, expansion, the glass transition and the configurational entropy.", "heat_capacity_j_per_g_k": {"100 K": 0.298, "150 K": 0.464, "200 K": 0.586, "250 K": 0.67, "300 K": 0.729, "400 K": 0.8, "500 K": 0.839, "600 K": 0.863}, "vibrational_entropy_at_300_k_j_per_k_and_mole_of_atoms": 20.1, "zero_point_energy_mev_per_atom": 63.1}, "vibrations": {"method": "Our sums over the same harmonic r²SCAN+rVV10 modes and Allen–Feldman diffusivities of our DFT code, with the cells pooled. A participation ratio is 1 where all atoms share a mode's energy equally.", "known_error": "They weren't checked against measurements. In four cells of various glasses, VASP's wavenumbers agreed within about 5 cm⁻¹ (root mean square). So small a cell describes the lowest band poorly, and overstates a localised mode's participation ratio.", "columns": ["per cent of the modes", "their mean diffusivity in mm²/s", "per cent of the conductivity at 300 K", "their mean participation ratio at Γ"], "by_wavenumber_per_cm": {"0 to 100": [4.8, 1.354, 18.5, 0.51], "100 to 200": [27.2, 0.58, 43.3, 0.57], "200 to 300": [12.2, 0.623, 19.4, 0.47], "300 to 400": [17.3, 0.319, 12.6, 0.46], "400 to 500": [24.8, 0.114, 5.6, 0.34], "500 to 600": [8.4, 0.036, 0.5, 0.13], "600 to 700": [1.1, 0.011, 0.0, 0.06], "700 to 800": [1.2, 0.005, 0.0, 0.06], "800 to 900": [0.2, 0.0, 0.0, 0.02], "900 to 1000": [1.5, 0.007, 0.0, 0.04], "1000 to 1100": [1.0, 0.002, 0.0, 0.04], "1100 to 1200": [0.3, 0.004, 0.0, 0.04]}}, "run_times": ["r²SCAN+rVV10 relaxation, perturbation theory and Allen–Feldman sums in our DFT code, 6 runs (100 atoms): 1,443 to 1,614 s each on 16 vCPUs (AMD EPYC)."]}